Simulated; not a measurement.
{"formula": "Y2Co17H3", "space_group": "R-3m", "property": "orbital make-up of the electronic states", "method": {"name": "r²SCAN, with Löwdin's projections of the states", "program": "our DFT code", "known_error": "In our tests on 61 crystals, our DFT code and VASP agreed within 0.05 eV on a centre and 1 point on a share nine times in ten, but another choice of orbitals often changes a share by 10 to 60% of itself, and typically moves a centre by 0.1 eV, or by 0.3 for an early metal's d and 0.7 for a metal's p."}, "notes": ["Our DFT code projects the states on free atoms' orbitals, made orthogonal by Löwdin's method, and our own script averages over energy, so counts and shares are approximate.", "A shell's centre is the mean energy of the middle 80% of its filled states, over all its element's atoms, and its marks are the means around their 10% and 90% points. Its count includes its share of the bonds, so a formally empty shell has one too.", "Energies are from the Fermi level, and states are counted down to −12 eV, or −17 for Y 4d. A shell may have gaps between its marks, so its centre is a mean and needn't be a level. Weight in a distant band can pull a mark far out, and the centre too.", "Densities of states are of both spins, and are converged to about 5%, except beside narrow peaks and in dips. Those at the Fermi level are averaged over about 0.1 eV, so beside a steep edge they take in its tail.", "The rest of the states lies in shells that aren't named, such as most elements' outer s, or in no orbital, as between the atoms. Most metals' empty p shells aren't projected on, so their neighbours' counts and shares take in part of that weight.", "The d shell of Y is wide enough to take in part of the neighbours' states, so its weight in the filled states and at the Fermi level can be too high.", "The remaining notes are on the crystal's structure and ground state.", "r²SCAN can give a metal moments that are too large, or that the real one lacks, and can choose the wrong order.", "r²SCAN puts the magnetic metals Cr, Fe and Co too low in energy beside many of their compounds, so this crystal's energy above the hull may be too high."], "structure": {"cell": {"a": 8.334, "c": 12.073}, "sites": [["Y", "6c", 0, 0, 0.3461], ["Co", "6c", 0, 0, 0.0955], ["Co", "9d", 0.5, 0, 0.5], ["Co", "18f", 0.2818, 0, 0], ["Co", "18h", 0.1639, 0.8361, 0.1824], ["H", "9e", 0.5, 0, 0]], "relaxed_in": "r²SCAN", "starting_structure": "a calculated one from the Materials Project"}, "values": {"filled_shells": {"Y 4d": {"electrons_per_atom": 2.3, "centre_eV": -3.03, "lower_mark_eV": -6.9, "upper_mark_eV": -0.7}, "Co 3d": {"electrons_per_atom": 7.8, "centre_eV": -2.75, "lower_mark_eV": -4.8, "upper_mark_eV": -0.9}, "H 1s": {"electrons_per_atom": 1.2, "centre_eV": -7.49, "lower_mark_eV": -9.0, "upper_mark_eV": -2.9}}, "states_at_the_fermi_level_per_eV_per_atom": 0.77, "mean_states_per_eV_per_atom_in_ranges_from_the_fermi_level": {"−1.5 to 0 eV": 0.82, "−0.3 to 0 eV": 0.86, "0 to 0.3 eV": 0.7, "0 to 1.5 eV": 0.94}, "shares_at_the_fermi_level_percent": {"Co 3d": 85, "Y 4d": 4, "H 1s": 1, "the rest": 10}, "states_at_the_fermi_level_per_eV_per_atom_of_its_element": {"Y 4d": 0.36, "Co 3d": 0.84, "H 1s": 0.06}}, "ground_state": {"method": "r²SCAN", "program": "our DFT code", "energy_above_hull_meV_per_atom": 90, "magnetic_order": "ferromagnetic"}, "notes_on_the_results": {"notes": ["Within 1.5 eV of the Fermi level the density of states, per eV and atom and averaged over about 0.1 eV, is highest (1.29) at the lower end of that range. Within 1.5 eV of the Fermi level it is lowest (0.51) at the upper end of that range."]}, "run_times": {"this_property": ["Our DFT code, r²SCAN single point with density of states (22 atoms, 6×6×6 k-mesh, 11×11×11 k-mesh for the density of states, spin-polarised): 1.9 min on 16 vCPUs (AMD EPYC)."]}}